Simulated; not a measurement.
{"formula": "Sr4InSi3", "space_group": "Pmm2", "property": "electric field gradients and quadrupole couplings", "method": {"name": "r²SCAN", "program": "dft", "known_error": "In our tests on 74 crystals, 83 quadrupole couplings of various elements lay typically 10% from the measured ones, and within 25% four times in five, though small ones can be far off."}, "notes": ["The gradients are for atoms at rest. Vzz is the tensor's principal value of largest size. A coupling is the size of eQVzz/h, for the isotope's tabulated quadrupole moment Q (Stone, IAEA, INDC(NDS)-0833, 2021). A site's number counts its element's sites in the structure's order.", "Spin–orbit coupling is left out, which can move the gradients at and beside In. In our tests it moved some heavy elements' by next to nothing, and Bi's in Bi₂Se₃ by over half."], "caution": "Some of these results are doubtful; see the notes after them.", "values": {"sites": {"Sr1": {"Vzz_1e21_V_per_m2": -0.96, "asymmetry": 0.01, "isotope": "87Sr", "quadrupole_coupling_size_MHz": 7.09, "highest_NQR_line_MHz": 1.18}, "Sr2": {"Vzz_1e21_V_per_m2": 1.28, "asymmetry": 0.85, "isotope": "87Sr", "quadrupole_coupling_size_MHz": 9.41, "highest_NQR_line_MHz": 1.47}, "Sr3": {"Vzz_1e21_V_per_m2": 0.98, "asymmetry": 0.15, "isotope": "87Sr", "quadrupole_coupling_size_MHz": 7.23, "highest_NQR_line_MHz": 1.2}, "Sr4": {"Vzz_1e21_V_per_m2": -3.83, "asymmetry": 0.03, "isotope": "87Sr", "quadrupole_coupling_size_MHz": 28.2, "highest_NQR_line_MHz": 4.7}, "In": {"Vzz_1e21_V_per_m2": -4.24, "asymmetry": 0.04, "Vzz_axis": "along c", "isotope": "115In", "quadrupole_coupling_size_MHz": 79.2, "highest_NQR_line_MHz": 13.2}, "Si1": {"Vzz_1e21_V_per_m2": 4.09, "asymmetry": 0.82}, "Si2": {"Vzz_1e21_V_per_m2": -1.39, "asymmetry": 0.49}, "Si3": {"Vzz_1e21_V_per_m2": 3.99, "asymmetry": 0.94}}}, "structure": {"cell": {"a": 4.26, "b": 4.827, "c": 11.637}, "sites": [["Sr", "1a", 0, 0, 0], ["Sr", "1b", 0, 0.5, 0.4815], ["Sr", "1c", 0.5, 0, 0.2644], ["Sr", "1d", 0.5, 0.5, 0.7725], ["In", "1a", 0, 0, 0.693], ["Si", "1b", 0, 0.5, 0.1909], ["Si", "1c", 0.5, 0, 0.551], ["Si", "1d", 0.5, 0.5, 0.0694]], "relaxed_in": "r²SCAN", "starting_structure": "a guess, made by putting other elements into another crystal's structure, and relaxing or resizing it with learned potentials"}, "ground_state": {"method": "r²SCAN", "program": "dft", "energy_above_hull_meV_per_atom": 20, "magnetic_order": "none"}, "notes_on_the_results": {"notes": ["By Löwdin's projections, In's p orbital along the axis of Vzz holds 0.85 electrons, and the two across it 0.76 each on average. These counts move charge from anions to cations, so they compare only between sites with like neighbours, and to about 0.03 electron. In our tests an imbalance of under 0.2 electron followed the gradient poorly.", "At Sr1, Sr2, Sr3, Sr4, Si1, Si2 and Si3, a coarser mesh of k-points may change the gradient by up to a quarter, or by 0.04 × 10²¹ V/m² where it is small.", "Where the asymmetry is near 1, Vzz's sign and axis say little."]}, "run_times": {"this_property": ["r²SCAN single point with electric field gradients, 2 runs (8 atoms): 13 s (792 k-points) and 20 s (1,560 k-points) on 16 vCPUs (AMD EPYC).", "r²SCAN single point (8 atoms, 378 k-points): 37 s on 4 vCPUs (AMD EPYC).", "Together these used 11 vCPU-minutes."]}}